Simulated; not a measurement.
{"formula": "AuGa2", "space_group": "Fm-3m", "property": "the elastic constants, and the bulk, shear and Young's moduli", "method": {"name": "small strains, starting from the crystal as relaxed in LDA", "program": "our DFT code", "run_in": "LDA", "as_run": ["Our DFT code strained the relaxed crystal, in LDA."], "in_general": "The cell is strained slightly along each independent direction, its atoms are relaxed, and the elastic constants are read from the stresses, in the ground state's own method and magnetic order. The moduli are Hill's means for a dense polycrystal at 0 K. They say how a perfect crystal gives at first, and nothing of when it yields or breaks. Our DFT code, VASP or ABINIT gives the forces and stresses, and our own scripts fit the constants to them. Outside our DFT code they also relax the atoms, and they correct VASP's stress for its cutoff."}, "notes": ["Our DFT code strained the relaxed crystal, in LDA."], "values": {"bulk_modulus_in_GPa": 97, "shear_modulus_in_GPa": 20, "Young's_modulus_in_GPa": 56}, "structure": {"cell": {"a": 6.021}, "sites": [["Au", "4a", 0, 0, 0], ["Ga", "8c", 0.25, 0.25, 0.25]], "relaxed_in": "LDA", "starting_structure": "a measured one from the Crystallography Open Database"}, "notes_on_the_results": {"notes": ["Elastic constants in GPa (atoms relaxed under strains of about 2%): C₁₁ = 115, C₁₂ = 88.7, C₄₄ = 26.7.", "A polycrystal, by Hill's mean: bulk modulus 97.5 GPa, shear modulus 20.1 GPa, Young's modulus 56.4 GPa, Poisson's ratio 0.40."]}, "run_times": {"this_calculation": ["Our DFT code, LDA relaxation in a fixed cell for the elastic constants, 2 runs (3 atoms, 17×17×17 k-mesh, 3 steps): 14 to 15 s each on 16 vCPUs."]}}